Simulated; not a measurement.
{"formula": "Ag6Au2Zn", "space_group": "C2/m", "property": "relaxed structure and formation energy", "method": {"name": "r²SCAN", "program": "dft", "known_error": "On alloys and other crystals with few anions or none in our tests, it missed measured formation enthalpies by 0.05 eV per atom and volumes by 1.5% on average. Its competing phases and elements may have used any of our builds. Put on one zero, their energies agreed within 0.13 meV per atom in nine of ten, but about one magnetic run in fifty ended in another state."}, "notes": ["A learned potential took the relaxation's first steps, and DFT finished it. No distortion of lower symmetry was looked for, except any that an order of spins or orbitals brings, so the crystal may be unstable against one.", "The values with spin–orbit coupling rest on a further run, with no atom moved. All the others leave it out.", "The hull is built from a list of measured and predicted phases of these elements, in the same method. Most of those were relaxed by a learned potential and then loosely by DFT, which in a few left the potential's cell as it was.", "In our tests the cohesive energies of 22 transition metals missed by 0.4 eV per atom on average, and a compound carries its elements' errors in proportion.", "The states at the Fermi level are averaged over about 0.1 eV.", "A label such as Ag1 counts that element's sites, in the structure's order.", "The formation energy is relative to fcc Ag, fcc Au and hcp Zn.", "Our list of phases has no other structure of this formula, so none was compared."], "structure": {"cell": {"a": 7.419, "b": 14.349, "c": 2.948, "beta": 100.66}, "sites": [["Ag", "4i", 0.3286, 0, 0.1708], ["Ag", "8j", 0.1628, 0.3309, 0.3196], ["Au", "4g", 0, 0.1521, 0], ["Zn", "2c", 0, 0, 0.5]], "relaxed_in": "r²SCAN", "before_relaxation": {"source": "a calculated one from the Alexandria database", "space_group": "C2/m", "cell": {"a": 7.495, "b": 14.5, "c": 2.983, "beta": 100.34}, "sites": [["Ag", "4i", 0.3285, 0, 0.1714], ["Ag", "8j", 0.1631, 0.3309, 0.3193], ["Au", "4g", 0, 0.1532, 0], ["Zn", "2c", 0, 0, 0.5]]}}, "values": {"formation_energy_eV_per_atom": -0.039, "energy_above_hull_meV_per_atom": 45, "cohesive_energy_eV_per_atom": 2.88, "band_gap_eV": 0.0, "states_at_fermi_level_per_eV_per_atom": 0.25, "unenhanced_sommerfeld_coefficient_mJ_per_K2_per_mol_of_atoms": 0.6, "density_g_per_cm3": 11.92, "volume_Å3_per_atom": 17.13, "magnetic_order": "none", "formation_energy_with_spin_orbit_eV_per_atom": -0.04, "band_gap_with_spin_orbit_eV": 0.0, "states_at_fermi_level_with_spin_orbit_per_eV_per_atom": 0.26, "dimensions_of_bonding": 3, "is_polar": false, "nearest_neighbours_Å": {"Au–Zn": 2.63, "Ag–Ag": 2.77, "Ag–Zn": 2.79}, "neighbours": {"Ag1": "2 Zn at 2.79 and 2.84 Å, 8 Ag at 2.83 to 2.95 Å and 2 Au at 3.24 Å", "Ag2": "7 Ag at 2.77 to 2.95 Å and 3 Au (1 at 2.84, 1 at 2.91 and 1 at 2.92 Å)", "Au": "2 Zn at 2.63 Å, 8 Ag at 2.84 to 3.24 Å and 2 Au at 2.95 Å", "Zn": "4 Au at 2.63 Å, 4 Ag (2 at 2.79 and 2 at 2.84 Å) and 2 Zn at 2.95 Å"}, "lowest_mixture_of_other_formulas": [{"formula": "Ag8Au", "space_group": "I4/mmm", "share_of_atoms": 0.4, "formation_energy_eV_per_atom": -0.03, "structure_is_from": "Alexandria"}, {"formula": "AgAuZn", "space_group": "P6_3/mmc", "share_of_atoms": 0.333, "formation_energy_eV_per_atom": -0.169, "structure_is_by_analogy": true}, {"formula": "Ag3Au", "space_group": "Pm-3m", "share_of_atoms": 0.267, "formation_energy_eV_per_atom": -0.059, "structure_is_from": "the Materials Project"}], "energy_above_that_mixture_meV_per_atom": 45}, "notes_on_the_results": {"notes": ["No lower state came from starting with parallel spins."]}, "run_times": {"relaxation_and_ground_state": ["The learned potential PET-MAD, first guess at the structure, which DFT may not use (9 atoms): 11 s on 4 vCPUs (AMD EPYC).", "r²SCAN single point, 2 runs (9 atoms): 15 s (63 k-points, spin-polarised) and 15 s (240 k-points, light settings) on 4 vCPUs (AMD EPYC).", "r²SCAN single point, 3 runs (9 atoms): from 9 s (240 k-points, spin-polarised, light settings) to 12 s (648 k-points) on 16 vCPUs (AMD EPYC), summing to 31 s.", "r²SCAN relaxation, 2 runs (9 atoms): 14 s (264 k-points, 6 steps) and 24 s (648 k-points, 5 steps) on 16 vCPUs (AMD EPYC).", "r²SCAN single point with band energies (9 atoms, 336 k-points, bands at 438 k-points): 16 s on 16 vCPUs (AMD EPYC).", "r²SCAN single point with density of states (9 atoms, 120 k-points, 960-point k-mesh for the density of states): 14 s on 16 vCPUs (AMD EPYC).", "r²SCAN+SOC single point with density of states (9 atoms, 120 k-points, 960-point k-mesh for the density of states): 42 s on 16 vCPUs (AMD EPYC).", "Together these used 40 vCPU-minutes."]}}